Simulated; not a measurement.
{"formula": "Mn2SnS4", "space_group": "P2/m", "property": "magnetic ground state among collinear orders", "method": {"name": "r²SCAN", "program": "dft", "known_error": "On metals of V to Ni other than oxides and halides in our tests, it told rightly whether a magnet has a net moment or is an antiferromagnet in 82 of 96, made strong magnets' net moments 14% too large on average, and gave moments to 13 of 22 that have no magnetic order. Its competing phases and elements may have used any of our builds. Put on one zero, their energies agreed within 0.13 meV per atom in nine of ten, but about one magnetic run in fifty ended in another state."}, "notes": ["The moments are spins alone, and a site's is that within a sphere whose radius is about 0.4 of its atom's shortest bond.", "A label such as Mn1 counts that element's sites, in the structure's order.", "The values with spin–orbit coupling rest on a further run, with no atom moved and the spins started along c. All the others leave it out.", "The polarisation is averaged over about 0.1 eV.", "Moments that are too large can reverse the polarisation's sign, as they do in iron.", "In our tests r²SCAN made most magnetic metals' net moments too large, a few by over half. A weak moment can be several times too large, and even a large one may not be real.", "Without a U, r²SCAN can turn an insulating sulfide or selenide with moments into a metal, as r²SCAN did GaV₄S₈ in our tests, though most such metals had no gap in HSE06 either."], "caution": "Some of these results are doubtful; see the notes after them.", "structure": {"cell": {"a": 6.29, "b": 3.601, "c": 6.641, "beta": 108.09}, "sites": [["Mn", "1a", 0, 0, 0], ["Mn", "1e", 0.5, 0.5, 0], ["Sn", "1f", 0, 0.5, 0.5], ["S", "2m", 0.2648, 0, 0.7654], ["S", "2n", 0.2222, 0.5, 0.2028]], "relaxed_in": "r²SCAN", "starting_structure": "a calculated one from the Materials Project"}, "values": {"magnetic_order": "ferromagnetic", "kind_of_order_is_decided_in_this_method": true, "net_moment_μB_per_formula_unit": 8.18, "magnetisation_T": 0.67, "site_moments_μB": {"Mn1": 3.72, "Mn2": 4.13, "Sn": -0.04, "S2": -0.11}, "spin_polarisation_at_fermi_level_percent": 61, "with_spin_orbit": {"sizes_of_spin_moments_μB": {"Mn": {"from": 3.73, "to": 4.13}}, "net_spin_moment_μB_per_formula_unit": 8.2}, "without_it_on_the_same_k_points": {"sizes_of_spin_moments_μB": {"Mn": {"from": 3.73, "to": 4.13}}, "net_spin_moment_μB_per_formula_unit": 8.2}, "list_of_orders": [{"order": "parallel spins", "energy_meV_per_magnetic_atom": 0}, {"order": "spins opposed in all of the Mn1–Mn1 pairs at 3.60 Å, half of the Mn1–Mn2 pairs at 3.62 Å and none of the Mn1–Mn1 pairs at 6.29 Å", "energy_meV_per_magnetic_atom": 31}, {"order": "spins opposed in all of the Mn1–Mn1 pairs at 3.60 Å, half of the Mn1–Mn2 pairs at 3.62 Å and all of the Mn1–Mn1 pairs at 6.29 Å", "energy_meV_per_magnetic_atom": 32}]}, "ground_state": {"method": "r²SCAN", "program": "dft", "energy_above_hull_meV_per_atom": 106}, "notes_on_the_results": {"notes": ["By their coarse meshes of k-points, the list's energies can be several meV off.", "Another structure of this formula, one from the Materials Project in space group Cmmm, lies 86 meV per atom below the crystal.", "This is the lowest state found from 12 collinear starts. The list's distances and energies, per Mn, are from rougher runs with fewer k-points, on the structure relaxed from parallel spins. With the two compared states relaxed and with the full k-points, the best other state of short period (spins opposed in all of the Mn1–Mn1 pairs at 3.60 Å, half of Mn1–Mn2 at 3.62 Å and all of Mn1–Mn1 at 6.29 Å) lies 26 meV per Mn higher. An order that turns over less often, as with two layers up and two down, or unevenly, as with one spin in four, lies closer to parallel spins, at +24 meV per Mn with the full k-points, but isn't counted as the best other state. The list leaves out further states, from +38 up."]}}